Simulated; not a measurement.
{"subject": "A step of wet etching: the Si–Si bond of Si(OH)₃–Si(SiH₃)₃, attacked in water by HO₂⁻, as an oxidant, with 3 further water molecules", "context": "The cluster is a free molecule that stands for one site of silicon, with no lattice to hold it. The etchant is met in the SC-1 clean. Clusters and etchants are crossed systematically, so this needn't be a workable etch, and one step's rate isn't a film's etch rate.", "cluster_smiles": "O[Si:1](O)(O)[Si:2]([SiH3])([SiH3])[SiH3]", "etchant_smiles": "[O-:3][OH:4]", "numbered_atoms": "1 is the centre, 2 leaves it, and 3 or an atom like it attacks, and parts from 4. Protons on N, O, S and halogens are free to move, so the names are of the starting forms.", "total_charge": -1, "method": {"search": "A learned potential (OrbMol-v2), with a correction for the solvent that we fitted to DFT, searched at random for the complexes, intermediates and saddles, with protons passing directly or by way of the other molecules. It kept only paths on which the named etchant breaks the named bond, though a water may bind the centre too, and which leave the cluster's other bonds whole. So an attack by another of the molecules, on another bond or on a capping group may be faster. Most of that search ran on a quicker network that we taught to copy the potential, which then refined the lowest. All structures are closed shells, so no path by way of radicals, or of the solid's own electrons and holes, was searched.", "structures_and_vibrations": "B3LYP-D4 in PySCF, in a C-PCM continuum of water with SMD's radii (but at least 2 Å for metals), then converged the lowest candidates, followed each saddle downhill to both its ends by relaxations in short steps, and gave the vibrations, by differences of its forces. Its basis is def2-SVP on H to F, and def2-TZVP on heavier atoms without the main groups' f functions, with diffuse functions on N, chalcogens and halogens. Every structure, vibration and energy here is from DFT or beyond. ", "energies": "Final energies are single points by PySCF, in the def2-TZVPD basis with density fitting, in SMD's continuum of water at 25 °C, with SMD18's radii for Br and I and at least 2 Å for each metal. Elements past Kr have def2's scalar-relativistic core potentials, and there is no other relativity, no spin–orbit coupling and no counterpoise correction. The second continuum is C-PCM, with 1.2 times the van der Waals radii (1.32 Å for H, and at least 2.4 Å for metals) and no surface tensions. The values in a vacuum are on the same structures. There most ions with two or more negative charges don't bind their last electrons, which only the basis holds in. CCSD(T) is a composite estimate of its basis limit in a vacuum, with ωB97M-V's solvation energy added: Hartree–Fock in quadruple zeta, MP2's correlation extrapolated from triple and quadruple zeta (both by PySCF), and Psi4's DLPNO-CCSD(T) less its local MP2 in triple zeta, with its normal cut-offs, but for a tight one on pairs and looser ones on triples. The bases are jun-cc-pV(n+d)Z for H, B to F and Al to Cl, cc-pwCVnZ for the d block, and aug-cc-pwCVnZ less its highest diffuse shell for the heavier p block, with core potentials from Cu on. The d block's outer cores and the heavier p block's d shells are correlated, and other cores are frozen. On 14 small reactions of ours, the local approximation was 0.014 eV (0.6% of their mean size) from canonical CCSD(T) on average, and at most 0.04 eV (3%), and bound every complex a little too weakly.", "charges_and_bond_orders": "Charges, Wiberg's bond orders (both in intrinsic atomic orbitals) and frontier levels are ωB97M-V's in SMD. Atoms are numbered by their lines in that point's own structure, and angles are in degrees.", "free_energies": "A free energy adds to each method's energy the zero-point and thermal terms of a rigid rotor and harmonic oscillator, with Grimme's free-rotor entropy for soft modes, at 1 mol/L. Each state is the lowest arrangement that was found for it, with no symmetry number or entropy of conformers, so values are for one bond. Changes of conformer and of hydrogen bonds, the moves of protons away from an intermediate's centre or within the reactants' and products' complexes, and a metal's uptake of water are all taken to be fast.", "barriers_and_rates": "The barrier is the largest rise in free energy along the path, from the separate reactants, their complex, or any intermediate that is reached before that rise's top. B3LYP-D4, with estimated thermal terms, judges which minima off the path are so reached. But where such a minimum seemed deep enough to raise the barrier, and its way in lay within about 30 kJ/mol of that top, ωB97M-V at 25 °C settles it for all methods. Every method's barrier is along the path that is lowest by ωB97M-V, which needn't be its own lowest. Rates are Eyring's, with no tunnelling or recrossing. The continuum is that of pure water at 25 °C at every temperature, which is a rough stand-in for a hot or concentrated bath, and its own entropy is counted in the energy. Bringing molecules together costs a gas's entropy here, so a barrier from the separate reactants probably grows too fast with temperature, by roughly 15 kJ/mol in 100 K, and these rates give no reliable activation energy."}, "known_errors": "These calculations missed their check against measurements, in every method. On 31 measured rates of molecules in water, ωB97M-V's barriers are 13 kJ/mol (17%) off on average, which is over a hundredfold in rate. It orders 49 of 53 clearly different pairs of molecules' rates rightly, but its differences are about as far off as the measured ones are large. Against 19 etch rates of Si, Ge and their compounds, each taken as one site's barrier, it's 27 kJ/mol (30%) off, and orders only 16 of 21 clear pairs rightly, so it doesn't predict selectivities. Its 22 activation energies are 30 kJ/mol (51%) too low on average. No molecule tested an oxidation, fluoride's attack on Si, or any bond of Si or Ge but Si–O, and nothing tested HfO₂, ZrO₂, a low-k film or any III–V compound but AlN. For Si–Si and Si–H bonds, ωB97M-V's barriers are 4 kJ/mol (5%) off on average against five etch rates of silicon, in baths with no oxidant. In our oxidations by peroxides, ωB97M-V is on average 14 kJ/mol (about 12% of the barrier) above CCSD(T) at 100 highest saddles whose O–O is over 1.7 Å, by up to 49, but on average level with it at 292 shorter ones. So a barrier with a long O–O is probably too high, and its choice between two mechanisms with unlike O–O lengths is unreliable. The products' complex is the lowest oxidised form that was found, which may lie further steps beyond the last saddle. In our own tests, three new searches in place of the one, with an earlier and less thorough way of following them up, moved 102 barriers by 4 kJ/mol (6%) on average, 13 of them by over 10, and by at most 26. Converging and vibrating the structures again in a triple-zeta basis on every atom moved 21 smaller cases' barriers by 1.2 kJ/mol (1.4%) on average, and by at most 4. The forces leave out the grid's response. Adding it, on a finer grid, moved 34 structures' free energies by 0.3 kJ/mol on average (0.4% of a typical barrier), and by at most 3.", "separate_reactants": {"about": "The zero of every level is the cluster alone at 1 mol/L, and the etchant together with its waters at 1 mol/L, each in the continuum. The etchant's waters are arranged as in a further search, for forms with fewer hydrogen bonds, whose softer vibrations lower the free energy. ", "cluster": {"centre": "Si2", "centre's_charge": 1.59, "centre's_neighbours": [{"atoms": "Si2–Si5", "group": "Si(Si)(Si)(Si), which leaves", "length_ang": 2.333, "bond_order": 0.87, "charge": -0.3}, {"atoms": "Si2–O1", "group": "OH", "length_ang": 1.648, "bond_order": 0.77, "charge": -0.91, "hydrogen_bonds_accepted": 0, "angle_from_the_leaving_atom": 106}, {"atoms": "Si2–O3", "group": "OH", "length_ang": 1.649, "bond_order": 0.75, "charge": -0.91, "hydrogen_bonds_accepted": 0, "angle_from_the_leaving_atom": 113}, {"atoms": "Si2–O4", "group": "OH", "length_ang": 1.648, "bond_order": 0.74, "charge": -0.91, "hydrogen_bonds_accepted": 0, "angle_from_the_leaving_atom": 114}], "highest_filled_eV": -9.661, "lowest_empty_eV": 0.694, "imaginary_modes_counted_as_real_per_cm": ["22i"]}, "etchant_with_its_waters": {"molecules": "HO₂⁻ + 3 H₂O", "highest_filled_eV": -8.871, "imaginary_modes_counted_as_real_per_cm": ["54i"]}}, "mechanism": "oxidation in several steps", "lowest_path_found": [{"point": "the reactants' complex", "molecules": "Si₅H₁₁O₃⁻ + H₂O₂ + 3 H₂O", "free_energy_at_25_C_kJ_per_mol": {"ωB97M-V": -9.4, "PBE0-D3(BJ)": -14.5, "r²SCAN-D4": -17.5, "LC-ωPBE-D3(BJ)": -6.2, "ωB97M-V in C-PCM": -12.8}, "energy_without_thermal_terms_by_ωB97M-V_kJ_per_mol": -88.6, "centre": "Si2", "centre's_charge": 1.58, "centre's_neighbours": [{"atoms": "Si2–Si5", "group": "Si(Si)(Si)(Si), which leaves", "length_ang": 2.355, "bond_order": 0.82, "charge": -0.32}, {"atoms": "Si2–O1", "group": "O", "length_ang": 1.6, "bond_order": 0.92, "charge": -1.03, "hydrogen_bonds_accepted": 3, "angle_from_the_leaving_atom": 112}, {"atoms": "Si2–O3", "group": "OH", "length_ang": 1.659, "bond_order": 0.73, "charge": -0.94, "hydrogen_bonds_accepted": 0, "angle_from_the_leaving_atom": 109}, {"atoms": "Si2–O4", "group": "OH", "length_ang": 1.669, "bond_order": 0.7, "charge": -0.92, "hydrogen_bonds_accepted": 0, "angle_from_the_leaving_atom": 107}]}, {"point": "saddle 1", "what": "Between the two ends of its descents, Si2–O9 forms and H16 moves from O9 to O4.", "unstable_mode_per_cm": "102i", "that_mode_mostly_changes": ["Si2–O9"], "free_energy_at_25_C_kJ_per_mol": {"ωB97M-V": 31.2, "PBE0-D3(BJ)": 35.1, "r²SCAN-D4": 27.3, "LC-ωPBE-D3(BJ)": 40.6, "ωB97M-V in C-PCM": 26.7}, "energy_without_thermal_terms_by_ωB97M-V_kJ_per_mol": -56.0, "centre": "Si2", "centre's_charge": 1.58, "centre's_neighbours": [{"atoms": "Si2–Si5", "group": "Si(Si)(Si)(Si), which leaves", "length_ang": 2.337, "bond_order": 0.83, "charge": -0.27}, {"atoms": "Si2–O1", "group": "OH", "length_ang": 1.687, "bond_order": 0.67, "charge": -0.93, "hydrogen_bonds_accepted": 0, "angle_from_the_leaving_atom": 105}, {"atoms": "Si2–O3", "group": "OH", "length_ang": 1.656, "bond_order": 0.74, "charge": -0.94, "hydrogen_bonds_accepted": 0, "angle_from_the_leaving_atom": 114}, {"atoms": "Si2–O4", "group": "OH", "length_ang": 1.664, "bond_order": 0.72, "charge": -0.92, "hydrogen_bonds_accepted": 0, "angle_from_the_leaving_atom": 118}, {"atoms": "Si2–O9", "group": "O(O)", "length_ang": 2.408, "bond_order": 0.19, "charge": -0.59, "hydrogen_bonds_accepted": 1, "angle_from_the_leaving_atom": 78}]}, {"point": "intermediate 1", "what": "an adduct", "molecules": "Si₅H₁₃O₅⁻ + 3 H₂O", "free_energy_at_25_C_kJ_per_mol": {"ωB97M-V": 8.3, "PBE0-D3(BJ)": 15.5, "r²SCAN-D4": 4.8, "LC-ωPBE-D3(BJ)": 22.9, "ωB97M-V in C-PCM": 0.4}, "energy_without_thermal_terms_by_ωB97M-V_kJ_per_mol": -80.3, "centre": "Si2", "centre's_charge": 1.58, "centre's_neighbours": [{"atoms": "Si2–Si5", "group": "Si(Si)(Si)(Si), which leaves", "length_ang": 2.393, "bond_order": 0.75, "charge": -0.27}, {"atoms": "Si2–O1", "group": "OH", "length_ang": 1.691, "bond_order": 0.67, "charge": -0.89, "hydrogen_bonds_accepted": 1, "angle_from_the_leaving_atom": 116}, {"atoms": "Si2–O3", "group": "OH", "length_ang": 1.694, "bond_order": 0.69, "charge": -0.93, "hydrogen_bonds_accepted": 0, "angle_from_the_leaving_atom": 132}, {"atoms": "Si2–O4", "group": "OH", "length_ang": 1.76, "bond_order": 0.56, "charge": -0.9, "hydrogen_bonds_accepted": 1, "angle_from_the_leaving_atom": 89}, {"atoms": "Si2–O9", "group": "O(O)", "length_ang": 1.809, "bond_order": 0.53, "charge": -0.58, "hydrogen_bonds_accepted": 0, "angle_from_the_leaving_atom": 80}]}, {"point": "saddle 2", "what": "Between the two ends of its descents, Si5–O9 forms, Si2–Si5 breaks, O9–O10 breaks and H14 moves from O1 to O10.", "unstable_mode_per_cm": "359i", "that_mode_mostly_changes": ["O9–O10", "Si5–O9"], "free_energy_at_25_C_kJ_per_mol": {"ωB97M-V": 24.3, "PBE0-D3(BJ)": 19.2, "r²SCAN-D4": -8.6, "LC-ωPBE-D3(BJ)": 53.1, "ωB97M-V in C-PCM": 14.2}, "energy_without_thermal_terms_by_ωB97M-V_kJ_per_mol": -61.4, "centre": "Si2", "centre's_charge": 1.68, "centre's_neighbours": [{"atoms": "Si2–Si5", "group": "Si(Si)(Si)(Si), which leaves", "length_ang": 2.533, "bond_order": 0.55, "charge": -0.26}, {"atoms": "Si2–O1", "group": "OH", "length_ang": 1.711, "bond_order": 0.63, "charge": -0.91, "hydrogen_bonds_accepted": 1, "angle_from_the_leaving_atom": 165}, {"atoms": "Si2–O3", "group": "OH", "length_ang": 1.694, "bond_order": 0.65, "charge": -0.88, "hydrogen_bonds_accepted": 1, "angle_from_the_leaving_atom": 94}, {"atoms": "Si2–O4", "group": "OH", "length_ang": 1.68, "bond_order": 0.69, "charge": -0.92, "hydrogen_bonds_accepted": 0, "angle_from_the_leaving_atom": 90}, {"atoms": "Si2–O9", "group": "O(O)", "length_ang": 1.71, "bond_order": 0.66, "charge": -0.58, "hydrogen_bonds_accepted": 0, "angle_from_the_leaving_atom": 70}], "other_changing_bonds": [{"atoms": "Si5–O9", "length_ang": 2.515, "bond_order": 0.14}, {"atoms": "O9–O10", "length_ang": 1.612, "bond_order": 0.82}]}, {"point": "the products' complex", "molecules": "Si₅H₁₁O₄⁻ + 4 H₂O", "free_energy_at_25_C_kJ_per_mol": {"ωB97M-V": -509.4, "PBE0-D3(BJ)": -489.5, "r²SCAN-D4": -504.9, "LC-ωPBE-D3(BJ)": -495.3, "ωB97M-V in C-PCM": -515.1}, "energy_without_thermal_terms_by_ωB97M-V_kJ_per_mol": -595.3, "centre": "Si2", "centre's_charge": 1.86, "centre's_neighbours": [{"atoms": "Si2–Si5", "group": "Si(O)(Si)(Si)(Si), which leaves", "length_ang": 3.104, "bond_order": 0, "charge": 0.53}, {"atoms": "Si2–O1", "group": "O", "length_ang": 1.59, "bond_order": 0.93, "charge": -1.07, "hydrogen_bonds_accepted": 2}, {"atoms": "Si2–O3", "group": "OH", "length_ang": 1.651, "bond_order": 0.72, "charge": -0.95, "hydrogen_bonds_accepted": 0}, {"atoms": "Si2–O4", "group": "OH", "length_ang": 1.649, "bond_order": 0.73, "charge": -0.95, "hydrogen_bonds_accepted": 0}, {"atoms": "Si2–O10", "group": "O(Si)", "length_ang": 1.667, "bond_order": 0.65, "charge": -1.01, "hydrogen_bonds_accepted": 0}]}], "barrier": {"at_25_C_kJ_per_mol": {"ωB97M-V": 40.6, "PBE0-D3(BJ)": 49.6, "r²SCAN-D4": 44.8, "LC-ωPBE-D3(BJ)": 59.3, "ωB97M-V in C-PCM": 39.5}, "range_over_the_methods_kJ_per_mol": 19.8, "that_range_as_percent_of_ωB97M-V's_barrier": 49, "by_ωB97M-V_it_runs": "from the reactants' complex to saddle 1", "its_parts_by_ωB97M-V_kJ_per_mol": {"energy_in_a_vacuum": 22.5, "the_continuum": 10.2, "zero_point_energy": 1.0, "thermal_enthalpy": -4.1, "minus_T_times_entropy": 10.9}, "the_same_rise_by_the_structures'_B3LYP-D4_kJ_per_mol": 55.0}, "rates": [{"celsius": 25, "barrier_by_ωB97M-V_kJ_per_mol": 40.6, "log10_of_the_rate_per_second_with_1_mol_per_L_of_etchant": {"ωB97M-V": 5.7, "PBE0-D3(BJ)": 4.1, "r²SCAN-D4": 4.9, "LC-ωPBE-D3(BJ)": 2.4, "ωB97M-V in C-PCM": 5.9}, "log10_of_the_dilute_rate_constant_from_the_separate_reactants_by_ωB97M-V_L_per_mol_s": 7.3}, {"celsius": 80, "barrier_by_ωB97M-V_kJ_per_mol": 44.2, "log10_of_the_rate_per_second_with_1_mol_per_L_of_etchant": {"ωB97M-V": 6.3, "PBE0-D3(BJ)": 5.3, "r²SCAN-D4": 6.0, "LC-ωPBE-D3(BJ)": 3.1, "ωB97M-V in C-PCM": 6.8}}], "net_reaction": {"about": "That bond's reaction with the neutral reagent, between separate molecules in the continuum with no explicit water, each at 1 mol/L but for water, which is pure. The path's own products may differ from these, as by taking up water. Against eight measured equilibria, ωB97M-V's net reactions are 28 kJ/mol (109%) too favourable for the four in which HF replaces a borate's OH, and 6 (47%) off on average for the rest.", "smiles": "OO + O[Si](O)(O)[Si]([SiH3])([SiH3])[SiH3] >> O + O[Si](O)(O)O[Si]([SiH3])([SiH3])[SiH3]", "free_energy_at_25_C_kJ_per_mol": {"ωB97M-V": -507.3, "PBE0-D3(BJ)": -482.0, "r²SCAN-D4": -496.7, "LC-ωPBE-D3(BJ)": -496.0, "CCSD(T)": -516.4, "ωB97M-V in C-PCM": -509.4}, "energy_without_thermal_terms_by_ωB97M-V_kJ_per_mol": -523.3}, "other_saddles_or_held_points": {"about": "These are the structures' own B3LYP-D4 energies, with no thermal terms, above the reactants' complex. None is on the paths above.", "list": [{"between": ["the products' complex", "an intermediate with the bond broken and a new group on the centre"], "is_a_saddle": true, "energy_kJ_per_mol": 36.2, "changing_bonds_ang": ["Si–O 2.81", "O–O 1.60"]}, {"between": ["an intermediate with the bond broken and a new group on the centre", "an adduct"], "is_a_saddle": true, "energy_kJ_per_mol": 53.6, "changing_bonds_ang": ["Si–Si 2.73"]}, {"between": ["the reactants' complex", "an adduct"], "is_a_saddle": true, "energy_kJ_per_mol": 69.8, "changing_bonds_ang": ["Si–O 2.67", "O–H 1.08", "O–H 1.41"]}]}, "starts_in_the_search": 8061, "series": ["Si(OH)₃ bound to a larger piece of Si or SiGe, in which what changes is the group that leaves", "Si(OH)₃–Si(SiH₃)₃ with each etchant"], "structures_ang": {"the separate cluster": ["O 1.055 1.815 1.787", "Si 1.538 0.566 0.826", "O 2.734 1.012 -0.218", "O 2.319 -0.607 1.681", "Si -0.396 -0.183 -0.241", "Si -1.214 1.541 -1.603", "Si 0.163 -2.054 -1.537", "Si -1.985 -0.756 1.384", "H 1.712 2.288 2.324", "H 2.545 1.710 -0.863", "H 1.841 -1.051 2.398", "H -2.403 1.085 -2.370", "H -1.605 2.711 -0.773", "H -0.167 1.972 -2.566", "H 0.697 -3.139 -0.672", "H -1.032 -2.569 -2.256", "H 1.200 -1.695 -2.540", "H -2.375 0.446 2.168", "H -1.422 -1.767 2.318", "H -3.204 -1.325 0.751"], "the reactants' complex": ["O 0.249 1.605 -0.813", "Si 0.830 0.173 -1.227", "O 2.428 0.015 -0.812", "O 0.876 -0.097 -2.873", "Si -0.396 -1.592 -0.264", "Si -2.696 -1.199 -0.453", "Si 0.137 -1.887 1.998", "Si 0.100 -3.586 -1.388", "O 2.094 3.193 0.121", "O 2.879 2.204 0.824", "O 1.322 1.947 2.973", "O -1.947 2.463 -2.087", "O -0.949 2.047 1.509", "H 1.354 2.629 -0.292", "H 2.732 0.703 -0.173", "H 0.025 -0.168 -3.332", "H -3.078 -0.972 -1.873", "H -3.491 -2.350 0.055", "H -3.087 0.006 0.329", "H 1.610 -2.004 2.176", "H -0.487 -3.126 2.536", "H -0.336 -0.744 2.823", "H -0.594 -4.755 -0.782", "H 1.563 -3.860 -1.359", "H -0.318 -3.497 -2.814", "H 2.362 2.077 1.674", "H 1.403 1.083 3.404", "H 0.438 1.930 2.517", "H -1.113 2.146 -1.641", "H -1.751 2.423 -3.034", "H -0.545 1.830 0.617", "H -1.616 1.361 1.662"], "saddle 1": ["O -2.833 -0.595 2.574", "Si -1.989 0.032 1.255", "O -1.914 1.638 1.651", "O -3.098 -0.426 0.102", "Si 0.072 -1.068 1.271", "Si 0.001 -2.952 2.667", "Si 0.867 -1.726 -0.829", "Si 1.640 0.389 2.217", "O -0.951 0.866 -0.751", "O -0.898 2.326 -0.684", "O -1.033 0.546 -3.313", "O 1.500 1.407 -3.746", "O 1.705 2.745 -1.366", "H -2.429 -0.459 3.442", "H -1.487 2.168 0.933", "H -2.805 -0.095 -0.764", "H 1.321 -3.639 2.745", "H -0.989 -3.952 2.178", "H -0.390 -2.581 4.056", "H -0.243 -2.022 -1.773", "H 1.749 -0.699 -1.441", "H 1.672 -2.975 -0.701", "H 1.237 0.771 3.599", "H 1.764 1.638 1.419", "H 2.992 -0.230 2.299", "H 0.062 2.516 -0.851", "H -1.036 0.622 -2.294", "H -1.142 -0.399 -3.496", "H 0.581 1.036 -3.642", "H 2.081 0.632 -3.761", "H 2.283 2.240 -0.774", "H 1.709 2.244 -2.222"], "intermediate 1": ["O -0.017 0.580 -1.855", "Si -0.283 1.217 -0.311", "O -0.813 2.825 -0.362", "O -1.937 0.647 -0.117", "Si 0.363 -0.188 1.515", "Si 2.134 0.620 2.811", "Si -1.384 -0.719 2.981", "Si 1.129 -2.214 0.628", "O 1.448 1.708 -0.121", "O 1.910 2.789 -1.018", "O 2.265 1.047 -3.131", "O -2.774 -1.830 -0.730", "O -1.868 -1.005 -3.183", "H 1.408 0.741 -2.726", "H -0.077 3.428 -0.553", "H -2.582 1.163 -0.626", "H 1.922 2.041 3.204", "H 3.432 0.542 2.088", "H 2.297 -0.154 4.076", "H -0.889 -1.447 4.185", "H -2.073 0.508 3.470", "H -2.413 -1.583 2.342", "H 1.632 -3.153 1.671", "H 2.246 -1.979 -0.330", "H 0.052 -2.928 -0.116", "H -0.747 0.085 -2.292", "H 2.172 2.279 -1.825", "H 2.911 0.359 -2.909", "H -2.434 -0.954 -0.399", "H -2.163 -2.490 -0.370", "H -2.276 -1.401 -2.374", "H -2.591 -0.533 -3.624"], "saddle 2": ["O 1.125 -1.930 -1.420", "Si 0.429 -0.396 -1.122", "O 1.772 0.172 -0.261", "O 0.385 0.158 -2.708", "Si -1.062 1.518 -0.391", "Si -1.059 1.778 1.934", "Si -0.223 3.540 -1.243", "Si -3.294 1.442 -1.074", "O -0.967 -0.995 -0.336", "O -1.078 -2.590 -0.134", "O 2.339 -1.437 1.934", "O 3.336 -2.951 -0.197", "O -0.159 -2.421 2.452", "H 0.487 -2.611 -1.122", "H 1.778 1.113 -0.036", "H 0.821 -0.435 -3.341", "H -1.888 2.918 2.422", "H 0.325 2.007 2.440", "H -1.566 0.550 2.612", "H 1.235 3.678 -0.951", "H -0.888 4.752 -0.682", "H -0.374 3.612 -2.724", "H -4.055 0.400 -0.330", "H -3.395 1.107 -2.523", "H -4.020 2.731 -0.880", "H -0.788 -2.612 0.815", "H 2.132 -0.747 1.263", "H 2.776 -2.121 1.379", "H 2.561 -2.573 -0.690", "H 3.218 -3.912 -0.245", "H 0.752 -2.055 2.304", "H -0.655 -1.691 2.855"], "the products' complex": ["O -0.216 1.780 0.169", "Si 1.271 1.217 0.192", "O 2.275 1.841 -0.961", "O 2.102 1.509 1.586", "Si 0.151 -1.651 -0.199", "Si -1.917 -1.130 0.794", "Si 1.007 -3.555 0.880", "Si -0.205 -2.168 -2.466", "O -1.471 2.426 2.338", "O 1.258 -0.432 -0.048", "O 1.043 1.662 -3.420", "O 0.494 1.249 3.797", "O -1.368 1.783 -2.161", "H 1.160 0.792 -3.829", "H 1.924 1.781 -1.883", "H 1.589 1.405 2.424", "H -2.729 -0.170 0.003", "H -1.735 -0.597 2.169", "H -2.699 -2.396 0.900", "H 1.196 -3.306 2.336", "H 0.063 -4.694 0.720", "H 2.322 -3.955 0.309", "H 1.088 -2.358 -3.179", "H -0.987 -3.430 -2.573", "H -0.962 -1.094 -3.163", "H -1.859 0.952 -2.242", "H -1.443 3.392 2.397", "H 0.117 1.660 -3.061", "H 0.765 1.801 4.546", "H -0.276 1.724 3.386", "H -0.964 1.764 -1.229", "H -0.995 2.196 1.469"]}, "run_times": ["search by a learned potential (OrbMol-v2) plus a model of solvation (32 atoms): 713 s on 32 vCPUs (AMD EPYC).", "convergence of saddles, with the descents to their ends, by B3LYP-D4 in C-PCM water, in PySCF, 5 runs (32 atoms): 854 to 1,164 s each on 16 vCPUs (AMD EPYC, Intel Xeon).", "relaxation of the lowest candidates by B3LYP-D4 in C-PCM water, in PySCF, 3 runs (32 atoms): 908 to 1,156 s each on 16 vCPUs (AMD EPYC, Intel Xeon).", "vibrations by B3LYP-D4 in C-PCM water, in PySCF, 5 runs (32 atoms): 1,184 to 1,754 s each on 32 vCPUs (AMD EPYC, Intel Xeon).", "def2-TZVPD single points in PySCF, in four functionals in SMD water, and in ωB97M-V also in C-PCM and a vacuum, 7 runs (32 atoms): 825 to 1,129 s each on 8 vCPUs (AMD EPYC, Intel Xeon).", "search by a learned potential (OrbMol-v2) plus a model of solvation, 3 runs (12 to 21 atoms): 152 to 329 s each on 16 vCPUs (AMD EPYC).", "relaxation of the lowest candidates by B3LYP-D4 in C-PCM water, in PySCF, 2 runs (20 to 21 atoms): 288 to 547 s each on 8 vCPUs (AMD EPYC, Intel Xeon).", "vibrations by B3LYP-D4 in C-PCM water, in PySCF, 2 runs (20 to 21 atoms): 349 to 565 s each on 16 vCPUs (Intel Xeon).", "relaxation of the lowest candidates by B3LYP-D4 in C-PCM water, in PySCF, 3 runs (3 to 12 atoms): 17 to 139 s each on 4 vCPUs (AMD EPYC).", "vibrations by B3LYP-D4 in C-PCM water, in PySCF, 3 runs (3 to 12 atoms): 7 to 170 s each on 4 vCPUs (AMD EPYC).", "search by a learned potential (OrbMol-v2) plus a model of solvation, 2 runs (3 to 4 atoms): 10 to 60 s each on 4 vCPUs (AMD EPYC).", "def2-TZVPD single points in PySCF, in four functionals in SMD water, and in ωB97M-V also in C-PCM and a vacuum, 5 runs (3 to 21 atoms): 18 to 1,109 s each on 4 vCPUs (AMD EPYC, Intel Xeon)."]}